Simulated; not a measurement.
{"guest": "Sc", "face": "RuAl(110)", "about": "Sc in place of Ru, from the face inwards. That bears on whether it gathers at the face of a growing film of RuAl, or is buried in it. The face was cut from the crystal with a = 2.99 Å, with Al and Ru outermost. In r²SCAN+rVV10 a thinner clean slab has a lower magnetic state, which isn't used.", "method": "Plane-wave PAW DFT in VASP 6.6.1, with its usual datasets at 450 eV. rev-vdW-DF2 made the structures, from the proposals of the learned potential PET-MAD. RPBE, BEEF-vdW and r²SCAN+rVV10 are single points on those, with all lengths scaled to each one's own lattice. The face is an ideal one, in a small cell with no other defect, and energies are electronic unless they say otherwise. The slab is Al36Ru36, 10.6 Å thick with its lowest 24 atoms held, in a cell of 0.76 nm² by 24.1 Å. Its k-mesh is 3×3 for structures and 4×4 shifted for energies, which are extrapolated from a Gaussian smearing of 0.2 eV, and have a dipole correction. The slab's runs have no spin, and each state was tested for a magnet from one start in rev-vdW-DF2. Against rev-vdW-DF2's, lengths are +1.0% in RPBE, +0.6% in BEEF-vdW, -0.4% in r²SCAN+rVV10. The guest is counted from solid Sc, and the atom that it replaces from solid Ru, which needn't be in equilibrium with this compound.", "search": "One Ru atom was replaced in each of 3 of its planes. At each site, PET-MAD relaxed 32 starts up to 1.5 Å off the site, and DFT the lowest one or two that stayed within 2.4 Å of it and left the other atoms on theirs. Any structure in which whole planes of the film had slid was set aside, even if lower, since these values are for the unfaulted film. The guest may be lower between the atoms, on top of the face, or where a neighbour has filled the site, none of which is sought here, and nor is any barrier.", "known_errors": ["Our check against measurements, mostly quoted ones, had only lone atoms in pure metals, with no halogen and only two on a lattice site. It added the interstitials' zero-point energies. For the deepest H's energy against the enthalpy of solution in the bulk, in 14 cases (H), rev-vdW-DF2 was off by a mean 0.11 eV (24% of their mean size), and by 21% in the changes between them, which met our mark. The first figure is 42% in RPBE, 52% in BEEF-vdW and 23% in r²SCAN+rVV10. For the face's state against the deepest, beside the enthalpy of segregation, in 15 cases (C, S, Si and H), rev-vdW-DF2 was off by a mean 0.29 eV (23% of their mean size), and by 56% in the changes between them, which missed our mark. The first figure is 25% in RPBE, 25% in BEEF-vdW and 30% in r²SCAN+rVV10. Those on a lattice site were off by 0.70 eV (50%) and 0.75 eV (79%), against measurements that we had marked beforehand as weak.", "In random samples, the differences between a case's states and tops moved by a mean 0.01 eV (1% of their mean size) and at most 0.10 eV, in 174 cases, with two more k-points each way in rev-vdW-DF2. Lone atoms' formation energies then moved by a mean 0.01 eV (1% of their mean size) and at most 0.14 eV, in 171 cases. The Bader charges' grid wasn't tested.", "Our DFT code, a second code with its own datasets, differed on the energies between states and tops by a mean 0.02 eV (1% of their mean size) and at most 0.14 eV, in 122 cases, and in r²SCAN+rVV10 by a mean 0.02 eV (1% of their mean size) and at most 0.15 eV, in 122 cases. It didn't repeat the formation energies.", "On lattice sites, a larger slab moved those differences in rev-vdW-DF2 by a mean 0.11 eV (13% of their mean size) and at most 0.53 eV, in 18 cases, and the formation energies by a mean 0.09 eV (5% of their mean size) and at most 0.59 eV, in 20 cases.", "Between the atoms, a larger slab moved those differences in rev-vdW-DF2 by a mean 0.08 eV (4% of their mean size) and at most 0.37 eV, in 9 cases, and the formation energies by a mean 0.05 eV (4% of their mean size) and at most 0.20 eV, in 9 cases.", "With three times the starts, on the same potential, 1 of 119 states and 1 of 15 tops were new or over 0.05 eV lower."], "sites": [{"site_under_the_outermost_atoms_Å": 0.0, "the_guest_lies": "in the site", "formation_energy_eV": {"rev-vdW-DF2": -1.17, "RPBE": -0.97, "BEEF-vdW": -0.96, "r²SCAN+rVV10": -1.2, "range": "0.24 eV, 22% of their mean size", "signs": "agree"}, "energy_over_that_at_4.2_Å_eV": {"rev-vdW-DF2": -1.44, "RPBE": -1.35, "BEEF-vdW": -1.28, "r²SCAN+rVV10": -1.57, "range": "0.29 eV, 21% of their mean size", "signs": "agree"}, "in_rev-vdW-DF2": {"move_off_the_site_Å": 0.4, "height_over_the_clean_face's_outermost_atoms_Å": 0.38, "nearest_neighbours_Å": {"Al": [2.77, 2.77, 2.84, 2.84, 2.96, 2.96], "Ru": [2.91, 2.92, 3.17, 3.17]}, "bader_charge_e": 1.29, "largest_move_of_a_film_atom_Å": 0.22, "it_and_its_neighbours_Å": "Sc 0.00 0.00 0.38; Al -1.52 -2.29 -0.04; Al 1.52 2.29 -0.04; Al -2.70 0.79 0.01; Al 2.70 -0.79 0.01; Ru 0.98 -2.72 0.00; Ru -0.98 2.72 0.00; Al 0.51 -1.44 -2.15; Al -0.51 1.44 -2.15; Ru -1.96 -0.69 -2.02; Ru 1.96 0.69 -2.02"}}, {"site_under_the_outermost_atoms_Å": 2.1, "the_guest_lies": "in the site", "formation_energy_eV": {"rev-vdW-DF2": -0.67, "RPBE": -0.42, "BEEF-vdW": -0.48, "r²SCAN+rVV10": -0.49, "range": "0.25 eV, 49% of their mean size", "signs": "agree"}, "energy_over_that_at_4.2_Å_eV": {"rev-vdW-DF2": -0.94, "RPBE": -0.8, "BEEF-vdW": -0.8, "r²SCAN+rVV10": -0.87, "range": "0.14 eV, 16% of their mean size", "signs": "agree"}, "in_rev-vdW-DF2": {"move_off_the_site_Å": 0.26, "height_over_the_clean_face's_outermost_atoms_Å": -1.85, "nearest_neighbours_Å": {"Ru": [2.63, 2.63, 2.88, 2.88, 3.12, 3.12], "Al": [2.73, 2.73, 2.76, 2.76, 2.82, 2.82, 2.89, 2.89]}, "bader_charge_e": 1.25, "largest_move_of_a_film_atom_Å": 0.44, "it_and_its_neighbours_Å": "Sc 0.00 0.00 -1.85; Ru 1.83 0.63 -0.08; Ru -1.83 -0.63 -0.08; Al -1.55 -2.24 -2.11; Al 1.55 2.24 -2.11; Al -2.64 0.76 -2.11; Al 2.64 -0.76 -2.11; Al -0.55 1.63 0.37; Al 0.55 -1.63 0.37; Ru 0.96 -2.71 -2.06; Ru -0.96 2.71 -2.07; Al 0.52 -1.46 -4.29; Al -0.52 1.46 -4.29; Ru 1.96 0.70 -4.18; Ru -1.96 -0.70 -4.18"}}, {"site_under_the_outermost_atoms_Å": 4.2, "the_guest_lies": "in the site", "formation_energy_eV": {"rev-vdW-DF2": 0.27, "RPBE": 0.37, "BEEF-vdW": 0.32, "r²SCAN+rVV10": 0.37, "range": "0.10 eV, 30% of their mean size", "signs": "agree"}, "in_rev-vdW-DF2": {"move_off_the_site_Å": 0.09, "height_over_the_clean_face's_outermost_atoms_Å": -4.14, "nearest_neighbours_Å": {"Al": [2.73, 2.73, 2.76, 2.76, 2.76, 2.76, 2.78, 2.78], "Ru": [2.83, 2.83, 2.88, 2.88, 2.97, 2.97]}, "bader_charge_e": 1.23, "largest_move_of_a_film_atom_Å": 0.25, "it_and_its_neighbours_Å": "Sc 0.00 0.00 -4.14; Al -1.55 -2.25 -4.19; Al 1.56 2.25 -4.19; Al -0.53 1.53 -1.90; Al 0.53 -1.53 -1.90; Al -2.66 0.76 -4.19; Al 2.66 -0.76 -4.19; Al 0.52 -1.48 -6.44; Al -0.52 1.48 -6.44; Ru -1.90 -0.67 -2.15; Ru 1.90 0.67 -2.15; Ru -0.96 2.71 -4.18; Ru 0.96 -2.71 -4.18; Ru -1.94 -0.69 -6.27; Ru 1.94 0.69 -6.27"}}], "run_times": ["rev-vdW-DF2 single points on a crystal at several volumes in VASP, 3 runs (2 atoms): 370 to 442 s each on 16 vCPUs (AMD EPYC).", "RPBE single points on a crystal at several volumes in VASP, 3 runs (2 atoms): 29 to 56 s each on 16 vCPUs (AMD EPYC).", "BEEF-vdW single points on a crystal at several volumes in VASP, 3 runs (2 atoms): 378 to 589 s each on 16 vCPUs (AMD EPYC).", "r²SCAN+rVV10 single points on a crystal at several volumes in VASP, 3 runs (2 atoms): 96 to 231 s each on 16 vCPUs (AMD EPYC).", "a search with the learned potential PET-MAD, 4 runs (72 atoms): 39 to 67 s each on 16 vCPUs (AMD EPYC, Intel Xeon).", "rev-vdW-DF2 relaxation of a slab in VASP, with the learned potential PET-MAD choosing the steps, 5 runs (72 atoms): 670 to 1,345 s each on 16 vCPUs (AMD EPYC, Intel Xeon).", "rev-vdW-DF2 single point on a slab in VASP, with Bader's charges by critic2, 4 runs (72 atoms): 613 to 911 s each on 16 vCPUs (AMD EPYC, Intel Xeon).", "RPBE, BEEF-vdW and r²SCAN+rVV10 single points on a slab in VASP, 4 runs (72 atoms): 2,503 to 4,019 s each on 16 vCPUs (AMD EPYC, Intel Xeon).", "rev-vdW-DF2 test for spin in VASP, 4 runs (72 atoms): 2,095 to 3,032 s each on 16 vCPUs (AMD EPYC, Intel Xeon)."]}